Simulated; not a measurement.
{"formula": "ErSCl", "space_group": "Pmmn", "property": "Seebeck coefficient against doping and temperature", "of": {"carriers": "electrons"}, "method": {"name": "Boltzmann equation at a constant relaxation time, on HSE06's bands without spin–orbit coupling, as our own script fitted them to its levels and r²SCAN's", "program": "Our DFT code and BoltzTraP2 26.3.1", "known_error": "In our only tests with gaps over 1 eV in r²SCAN, on three oxides and TiCoSb, whose gaps reach 2.2 eV, it fell short of all 14 measured coefficients, typically by a third. Those tests were with spin–orbit coupling."}, "notes": ["BoltzTraP2 interpolated the bands from 367 k-points that symmetry leaves distinct, and misses further points near the edges by about 2 meV.", "Each mass is that of one parabolic band with as many electrons and the same conductivity or Seebeck coefficient.", "The values without an axis are for grains of all orientations side by side.", "While one sign of carrier conducts, the coefficient depends on how the relaxation time changes with energy, and not on its length. The second set of values has scattering in proportion to the density of states, which in doped crystals missed measurements by more, nearly always falling short, and sometimes had the wrong sign.", "Doping only moves the Fermi level in the static crystal's bands, which is crude at 10²¹ per cm³. Phonon drag and polarons are left out, and whether the crystal can be so doped or so heated isn't calculated.", "The remaining notes are on the crystal's structure and ground state.", "Er is calculated as trivalent, with its 4f electrons held in the core, so their moment and levels are left out. Its PAW file is pslibrary's, regenerated with an added f projector that was set by agreement with VASP.", "The gap in r²SCAN+rVV10 is usually too narrow, but the 4f levels that are left out, above all Pr's and Tb's, can really lie inside a wide gap, and make the real one narrower still."], "caution": "Some of these results are doubtful; see the notes after them.", "structure": {"origin_choice": 2, "cell": {"a": 3.926, "b": 5.295, "c": 7.424}, "sites": [["Er", "2a", 0.25, 0.25, 0.153], ["S", "2b", 0.25, 0.75, 0.099], ["Cl", "2b", 0.25, 0.75, 0.6121]], "relaxed_in": "r²SCAN+rVV10", "starting_structure": "a calculated one from the Materials Project"}, "values": {"net_doping_per_cm3": [1e+18, 1e+19, 1e+20, 1e+21], "seebeck_coefficient_microvolt_per_K": {"300 K": [-564, -372, -209, -78], "600 K": [-699, -501, -309, -138], "900 K": [-758, -560, -363, -178]}, "seebeck_coefficient_with_scattering_by_density_of_states_microvolt_per_K": {"300 K": [-420, -228, -82, -47], "600 K": [-576, -380, -201, -94], "900 K": [-667, -470, -280, -134]}, "seebeck_coefficient_by_axis_microvolt_per_K": {"a": {"300 K": [-552, -360, -199, -73], "600 K": [-688, -490, -299, -134], "900 K": [-750, -552, -356, -173]}, "b": {"300 K": [-611, -418, -245, -95], "600 K": [-738, -540, -344, -163], "900 K": [-792, -594, -396, -204]}, "c": {"300 K": [-552, -360, -197, -63], "600 K": [-673, -475, -282, -105], "900 K": [-719, -521, -324, -134]}}, "conductivity_over_relaxation_time_1e18_per_ohm_m_s": {"300 K": [0.034, 0.34, 3.1, 28], "600 K": [0.029, 0.29, 2.9, 27], "900 K": [0.028, 0.28, 2.8, 27]}, "conductivity_over_relaxation_time_by_axis_1e18_per_ohm_m_s": {"a": {"300 K": [0.053, 0.52, 4.5, 36], "600 K": [0.041, 0.41, 3.9, 35], "900 K": [0.037, 0.37, 3.6, 34]}, "b": {"300 K": [0.021, 0.21, 2.2, 27], "600 K": [0.025, 0.25, 2.6, 29], "900 K": [0.029, 0.29, 2.9, 31]}, "c": {"300 K": [0.029, 0.29, 2.5, 19], "600 K": [0.022, 0.21, 2.1, 17], "900 K": [0.018, 0.18, 1.7, 15]}}, "fermi_level_above_the_conduction_band_bottom_eV": {"300 K": [-0.09, -0.03, 0.04, 0.17], "600 K": [-0.26, -0.14, -0.02, 0.15], "900 K": [-0.46, -0.28, -0.1, 0.12]}, "conductivity_mass_in_electron_masses": {"300 K": [0.82, 0.83, 0.91, 1.0], "600 K": [0.96, 0.97, 0.98, 1.0], "900 K": [1.0, 1.0, 1.0, 1.1]}, "seebeck_mass_in_electron_masses": {"300 K": [1.7, 1.8, 2.2, 2.7], "600 K": [2.5, 2.5, 2.5, 2.7], "900 K": [2.6, 2.6, 2.6, 2.6]}, "highest_power_factor_over_relaxation_time_1e10_W_per_m_K2_s": {"300 K": 18, "600 K": 52, "900 K": 85}, "doping_at_that_power_factor_per_cm3": {"300 K": 5e+20, "600 K": 1e+21, "900 K": 1e+21}, "seebeck_coefficient_at_that_power_factor_microvolt_per_K": {"300 K": -117, "600 K": -138, "900 K": -178}, "gap_of_these_bands_eV": 3.86}, "ground_state": {"method": "r²SCAN+rVV10", "program": "our DFT code", "energy_above_hull_meV_per_atom": 0, "magnetic_order_without_4f_moments": "none"}, "notes_on_the_results": {"notes": ["The bands are r²SCAN's, corrected by a fit to HSE06's own levels at 62 k-points. Near the edges the fit misses a point that is left out of it by about 2 meV, on average.", "The bands have a gap of 3.86 eV, against a gap of 3.26 eV in r²SCAN. The 4f electrons of Er are held in the core. That leaves out their moments, which would scatter the carriers, and their levels, which may lie in the gap and trap them.", "Within 0.3 eV of their bottom, the conduction bands have minima at Γ (one valley) and at a point near k = (0.42, 0.08, 0) (2 valleys, 0.06 eV higher). Here k is in the reciprocal axes of the conventional cell. Valleys with a barrier of under 15 meV between them count as one.", "These bands leave out spin–orbit coupling, which our DFT code can't give with the PAW files that we made to hold 4f in the core. It would change the coefficient wherever it splits or moves a band's edge. In VASP's r²SCAN, the bands have a gap of 3.23 eV with it, and a gap of 3.28 eV without.", "The highest power factor is sought among the dopings of 10¹⁷ to 10²¹ per cm³ that give the coefficient the carriers' own sign, and leave the Fermi level within 0.5 eV of the gap. At 600 and 900 K it is still rising at one of those limits."]}, "run_times": {"this_property": ["Our DFT code, r²SCAN single point, 2 runs (6 atoms): 5 s (72 k-points) and 6 s (240 k-points) on 4 vCPUs (AMD EPYC).", "Our DFT code, r²SCAN single point with band energies, 8 runs (6 atoms, 72 k-points): from 4 s (bands at 8 k-points) to 8 s (bands at 159 k-points) on 4 vCPUs (AMD EPYC), summing to 44 s.", "Gaussian-process model of a hybrid's correction to the bands, 3 runs: 1 to 2 s each on 4 vCPUs (AMD EPYC), summing to 5 s.", "Our DFT code, HSE06 single point with band energies, 2 runs (6 atoms, 32 k-points, light settings): 67 s (bands at 20 k-points) and 76 s (bands at 28 k-points) on 16 vCPUs (Intel Xeon).", "BoltzTraP2, band interpolation and Boltzmann transport (6 atoms, 7 bands, 367 irreducible k-points): 4 s on 4 vCPUs (AMD EPYC).", "BoltzTraP2, band interpolation and search for valleys (6 atoms, 7 bands, 367 irreducible k-points): 3 s on 4 vCPUs (AMD EPYC).", "Together these used 43 vCPU-minutes."]}}